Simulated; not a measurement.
{"formula": "BaSc2S4", "space_group": "Cmcm", "property": "electric field gradients and quadrupole couplings", "method": {"name": "r²SCAN", "program": "dft", "known_error": "In our tests on 74 crystals, 83 quadrupole couplings of various elements lay typically 10% from the measured ones, and within 25% four times in five, though small ones can be far off."}, "notes": ["The gradients are for atoms at rest. Vzz is the tensor's principal value of largest size. A coupling is the size of eQVzz/h, for the isotope's tabulated quadrupole moment Q (Stone, IAEA, INDC(NDS)-0833, 2021). A site's number counts its element's sites in the structure's order.", "The remaining notes are on the crystal's structure and ground state.", "The gap in r²SCAN is typically 20 to 30% too narrow, by our tests."], "caution": "Some of these results are doubtful; see the notes after them.", "values": {"sites": {"Ba": {"Vzz_1e21_V_per_m2": -6.11, "asymmetry": 0.7, "isotope": "137Ba", "quadrupole_coupling_size_MHz": 34.9, "highest_NQR_line_MHz": 18.8}, "Sc": {"Vzz_1e21_V_per_m2": -3.09, "asymmetry": 0.4, "Vzz_axis": "towards a neighbouring S", "isotope": "45Sc", "quadrupole_coupling_size_MHz": 16.5, "highest_NQR_line_MHz": 3.47}, "S1": {"Vzz_1e21_V_per_m2": 3.08, "asymmetry": 0.91, "isotope": "33S", "quadrupole_coupling_size_MHz": 5.16, "highest_NQR_line_MHz": 2.92}, "S2": {"Vzz_1e21_V_per_m2": -2.92, "asymmetry": 0.29, "isotope": "33S", "quadrupole_coupling_size_MHz": 4.9, "highest_NQR_line_MHz": 2.48}, "S3": {"Vzz_1e21_V_per_m2": -2.36, "asymmetry": 0.16, "isotope": "33S", "quadrupole_coupling_size_MHz": 3.95, "highest_NQR_line_MHz": 1.98}}}, "structure": {"cell": {"a": 3.881, "b": 12.588, "c": 13.099}, "sites": [["Ba", "4c", 0, 0.1087, 0.25], ["Sc", "8f", 0, 0.3642, 0.0658], ["S", "4a", 0, 0, 0], ["S", "4c", 0, 0.4208, 0.25], ["S", "8f", 0, 0.2649, 0.6053]], "relaxed_in": "r²SCAN", "starting_structure": "a calculated one from the Alexandria database"}, "ground_state": {"method": "r²SCAN", "program": "dft", "energy_above_hull_meV_per_atom": 37, "magnetic_order": "none"}, "notes_on_the_results": {"notes": ["Where the asymmetry is near 1, Vzz's sign and axis say little.", "The remaining notes are on the crystal's structure and ground state.", "The crystal lies 37 meV per atom above another structure of this formula, one built by analogy with a form of SrSc₂S₄, in space group Pnma."]}, "run_times": {"this_property": ["r²SCAN single point with electric field gradients (14 atoms, 180 k-points): 23 s on 4 vCPUs (AMD EPYC)."]}}